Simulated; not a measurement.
{"formula": "Rb2KCrH6", "space_group": "Fm-3m", "property": "relaxed structure and formation energy", "method": {"name": "r²SCAN", "program": "dft", "known_error": "On compounds other than oxides and halides in our tests, it missed measured formation enthalpies by 0.06 eV per atom and volumes by 1.6% on average. Its competing phases and elements may have used any of our builds. Put on one zero, their energies agreed within 0.13 meV per atom in nine of ten, but about one magnetic run in fifty ended in another state."}, "notes": ["A learned potential took the relaxation's first steps, and DFT finished it. No distortion of lower symmetry was looked for, except any that an order of spins or orbitals brings, so the crystal may be unstable against one.", "The hull is built from a list of measured and predicted phases of these elements, in the same method. Most of those were relaxed by a learned potential and then loosely by DFT, which in a few left the potential's cell as it was.", "In our tests the cohesive energies of 22 transition metals missed by 0.4 eV per atom on average, and a compound carries its elements' errors in proportion.", "The formation energy leaves out zero-point energy, which matters with so much hydrogen.", "The formation energy is relative to bcc Rb, bcc K, antiferromagnetic bcc Cr and H₂ molecules.", "Our list of phases has no other structure of this formula, so none was compared.", "Its gap is called direct or indirect in the zone of the magnetic cell, which is twice as large as the crystal's primitive cell and folds its bands.", "r²SCAN can choose the wrong magnetic order, or give one to a crystal that really has none."], "caution": "Some of these results are doubtful; see the notes after them.", "structure": {"cell": {"a": 8.662}, "sites": [["Rb", "8c", 0.25, 0.25, 0.25], ["K", "4a", 0, 0, 0], ["Cr", "4b", 0.5, 0.5, 0.5], ["H", "24e", 0.2981, 0, 0]], "relaxed_in": "r²SCAN", "before_relaxation": {"source": "a calculated one from the Alexandria database", "space_group": "Fm-3m", "cell": {"a": 8.664}, "sites": [["Rb", "8c", 0.25, 0.25, 0.25], ["K", "4a", 0, 0, 0], ["Cr", "4b", 0.5, 0.5, 0.5], ["H", "24e", 0.298, 0, 0]]}}, "values": {"formation_energy_eV_per_atom": -0.3, "energy_above_hull_meV_per_atom": 0, "cohesive_energy_eV_per_atom": 2.28, "band_gap_eV": 3.39, "gap_is_direct": true, "least_direct_gap_eV": 3.39, "density_g_per_cm3": 2.74, "volume_Å3_per_atom": 16.25, "magnetic_order": "antiferromagnetic", "kind_of_order_is_decided_in_this_method": true, "net_moment_μB_per_formula_unit": 0.0, "dimensions_of_bonding": 3, "is_polar": false, "nearest_neighbours_Å": {"Cr–H": 1.75, "K–H": 2.58, "Rb–H": 3.09}, "neighbours": {"Rb": "12 H at 3.09 Å [distorted RbH₁₂ cuboctahedron]", "K": "6 H at 2.58 Å [KH₆ octahedron]", "Cr": "6 H at 1.75 Å [CrH₆ octahedron]", "H": "1 Cr at 1.75 Å, 1 K at 2.58 Å and 4 Rb at 3.09 Å"}, "shortest_distances_of_other_pairs_Å": {"Rb–K": 3.75, "Rb–Cr": 3.75}, "lowest_mixture_of_other_formulas": [{"formula": "Rb3CrH6", "space_group": "Fm-3m", "share_of_atoms": 0.667, "formation_energy_eV_per_atom": -0.279, "structure_is_from": "Alexandria"}, {"formula": "K3CrH6", "space_group": "Fm-3m", "share_of_atoms": 0.333, "formation_energy_eV_per_atom": -0.296, "structure_is_from": "Alexandria"}], "energy_above_that_mixture_meV_per_atom": -15}, "notes_on_the_results": {"notes": ["The relaxed crystal is itself among the listed phases, one from OQMD.", "Without a U, the gap in r²SCAN of a compound with moments on an open d shell can be several times too narrow."]}, "run_times": {"relaxation_and_ground_state": ["The learned potential PET-OMat, first guess at the structure, which DFT may not use (10 atoms): 10 s on 4 vCPUs (AMD EPYC).", "r²SCAN single point, 6 runs: from 4 s (10 atoms, 4×4×4 k-mesh, light settings) to 8 s (20 atoms, 32 k-points, spin-polarised, light settings) on 4 vCPUs (Intel Xeon), summing to 39 s.", "r²SCAN single point (20 atoms, 108 k-points, spin-polarised): 7 s on 16 vCPUs (Intel Xeon).", "r²SCAN relaxation (10 atoms, 4×4×4 k-mesh, spin-polarised, 4 steps): 11 s on 4 vCPUs (Intel Xeon).", "r²SCAN single point with band energies, 2 runs (20 atoms, 108 k-points, spin-polarised): 9 s (bands at 40 k-points) and 14 s (bands at 20 k-points) on 16 vCPUs.", "Together these used 12 vCPU-minutes."]}}